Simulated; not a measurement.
{"property": "adsorption energy", "adsorbate": "aniline", "adsorbate_name": "aniline", "adsorbate_formula": "C6H7N", "surface": "bare W(110)", "series": ["Adsorption of ammonia and the primary amines, RNH2, on bare W(110), changing the group R", "Adsorption of substituted benzenes on bare W(110), changing the substituent", "Adsorption of aniline on the close-packed faces of bare metals, changing the metal", "Adsorption of aniline on the metals, nitrides and oxides that meet in selective deposition, changing the surface"], "definition": "The energy of the slab with one adsorbate, less those of the relaxed clean slab and the free adsorbate, so that a negative one means binding. It has no zero-point, thermal or spin–orbit term.", "method": "Plane-wave PAW DFT, with a dipole correction and Gaussian smearing of 0.2 eV, extrapolated to none. r²SCAN+rVV10 relaxed the slabs at a cutoff of 570 eV with a Γ-centred 3×3 mesh. rev-vdW-DF2 and vdW-DF2 each relaxed the lowest structure and its references again, with no search of its own (so a looser form may be lower in it) and with the slab scaled to its own lattice, at 510 eV (570 for vdW-DF2). The free adsorbate is in a box, at Γ with 0.01 eV of smearing, relaxed from a conformer that the learned potential OrbMol chose. The DFT code's cutoffs are the middle of a smooth edge, and its single points have its search for lower electronic states. The slab's runs have no spin.", "slab": "The slab was cut from the bulk crystal, with 4 atomic layers. The lowest 2 are held at the bulk's places. Its cell has 64 W, and one adsorbate on one side, which is 0.88 per nm².", "search": "The learned potential PET-MAD with D3 and another learned potential proposed poses from 240 starts and 88 further moves. DFT took a few steps in 10 trials, and went on to relax 3. The search was for the whole molecule, and didn't look for its reactions, whose products may lie much lower. Starts were put in contact, so a barrier may lie between the gas and a structure here.", "known_errors": "Against 16 measured energies of NH₃ and small organic molecules on Cu, Ag, Au and Pt, r²SCAN+rVV10 failed our check. It missed them by 0.22 eV on average (31% of their mean), always binding too strongly, and changes between like cases by 0.22 eV (42%). The other methods' errors in the energies were 11% in rev-vdW-DF2, 34% in vdW-DF2 and 55% in RPBE (4 cases). Against the RPA on its own structures, on Cu, Ru, Mo and TiN, r²SCAN+rVV10 bound molecules more strongly by 0.42 eV on average (44%, in 38 cases), and atoms and radicals by 0.45 eV (12%, in 17). rev-vdW-DF2 did so by 21% and 13%. In 70 random cases, two searches that were at least as thorough as this one differed by over 0.05 eV in five (by up to 1.2 eV, or about 50%), and in a sixth only one of them found a minimum with the molecule whole. So a lower structure is missed in a few per cent or more. In 25 cases, 1.3 to 2 times the area moved the energy by 0.02 eV on average (1%), and 0.19 at most. On ten metallic faces two more held layers moved CO's and O's energies by 0.06 eV on average (2%), and by 0.13 at most.", "adsorption_energy_eV": {"r²SCAN+rVV10": -3.68, "rev-vdW-DF2": -3.24, "vdW-DF2": -1.18}, "agreement": "The 3 functionals agree on the sign. They span 2.50 eV, or 68% of r²SCAN+rVV10's value.", "log10_of_the_desorption_rate_per_s": {"about": "Only an estimate, which takes the binding energy for the barrier. Its prefactor of 1e16 per second is assumed, and could be off by two or three powers of ten. Each 0.1 eV of error in the energy is about another, and r²SCAN+rVV10 mostly binds too strongly, so the true rate is probably higher, and may lie outside the range. A reaction may come first.", "150 °C": {"r²SCAN+rVV10": -28, "range_over_the_functionals": [-28, 2]}, "300 °C": {"r²SCAN+rVV10": -16, "range_over_the_functionals": [-16, 6]}}, "in_r²SCAN+rVV10": {"geometry": {"about": "A bond here is a distance within 0.4 Å of the sum of two covalent radii, or 0.3 Å with H.", "binding": "4 of its C are each bonded to 1 W of the surface; its N is bonded to 1 W of the surface; 2 of its C are each bonded to 2 W of the surface.", "bonds_to_the_surface": {"adsorbate C (which had bonds to 2 C and 1 H) to surface W": {"ang": [2.19, 2.19, 2.2, 2.44, 2.51, 2.55, 2.57], "bond_index_ICOBI": [0.46, 0.49, 0.48, 0.28, 0.23, 0.2, 0.2]}, "adsorbate N (which had bonds to 1 C and 2 H) to surface W": {"ang": [2.28], "bond_index_ICOBI": [0.36]}, "adsorbate C (which had bonds to 2 C and 1 N) to surface W": {"ang": [2.48], "bond_index_ICOBI": [0.21]}}, "height_of_its_lowest_C_over_the_outermost_W_ang": 1.94, "its_most_changed_bonds_free_and_adsorbed_ang": {"C–C": [[1.386, 1.47], [1.39, 1.47], [1.386, 1.46], [1.399, 1.459]], "C–N": [[1.39, 1.446]], "C–H": [[1.084, 1.11], [1.084, 1.087], [1.085, 1.086], [1.082, 1.083]]}, "largest_move_in_the_slab_but_for_H_ang": {"W": 0.12}, "shortest_distance_to_its_periodic_images_ang": 5.75}, "parts_of_the_energy_eV": {"straining_the_slab": 0.31, "straining_the_adsorbate": 2.19, "between_its_periodic_images_without_the_slab": 0.01, "joining_the_two_in_those_shapes": -6.19}, "rVV10's_term_within_the_whole_eV": -0.82, "bader_charges_e": {"net_on_the_adsorbate's_atoms": -1.12, "at_its_closest_bonds_before_and_after": {"adsorbate N (which had bonds to 1 C and 2 H)": [-1.15, -1.16], "adsorbate C (which had bonds to 2 C and 1 N)": [0.42, 0.15], "adsorbate C (which had bonds to 2 C and 1 H)": [-0.02, -0.21], "surface W": [-0.06, 0.32]}}, "dipole_of_the_free_adsorbate_debye": 1.7, "work_function_clean_and_covered_eV": [4.99, 3.69], "d_band_centre_of_the_clean_site_from_the_fermi_level_eV": {"W": 0.0}, "other_relaxed_structures": [{"binding": "6 of its C are each bonded to 1 W of the surface; its N is bonded to 1 W of the surface.", "closest_bonds": ["adsorbate C (which had bonds to 2 C and 1 H) to surface W, 2.15 Å", "adsorbate C (which had bonds to 2 C and 1 H) to surface W, 2.22 Å"], "energy_from_the_same_zero_eV": -3.56}], "structure": {"about": "In Å, from the slab's nearest atom, with z along the outward normal.", "cell_ang": [[10.951, 0.0, 0.0], [-3.65, 10.325, 0.0], [0.0, 0.0, 28.0]], "adsorbate": ["N 2.27 -0.29 2.25", "C 0.98 -0.91 2.09", "C 0.90 -2.36 2.22", "C -0.44 -2.95 2.18", "C -1.63 -2.15 2.19", "C -1.47 -0.72 1.91", "C -0.18 -0.07 2.18", "H 2.21 0.60 2.73", "H 2.94 -0.89 2.73", "H 1.66 -2.87 2.81", "H -0.51 -3.97 2.55", "H -2.49 -2.49 2.78", "H -2.34 -0.10 2.20", "H -0.14 0.87 2.72"], "nearest_atoms_of_the_slab": ["W 0.00 0.00 0.00", "W 0.97 -2.64 0.05", "W -1.79 -2.61 0.05", "W 2.77 -0.03 0.04", "W -2.74 0.02 -0.04", "W -0.88 -5.19 -0.07", "W -0.88 2.58 -0.06", "W 3.71 -2.62 -0.07", "W 1.86 2.58 -0.08", "W -4.54 -2.60 -0.05", "W -3.61 2.56 -0.05", "W 1.87 -5.21 -0.07", "W -5.44 -0.02 -0.05"]}}, "as_the_other_functionals_relaxed_it": {"rev-vdW-DF2": {"lattice_longer_by_percent": 0.3, "binding": "5 of its C are each bonded to 1 W of the surface; its N is bonded to 1 W of the surface; 1 of its C is bonded to 2 W of the surface.", "bond_from_its_C_to_W_ang": 2.21}, "vdW-DF2": {"lattice_longer_by_percent": 2.7, "binding": "5 of its C are each bonded to 1 W of the surface; its N is bonded to 1 W of the surface; 1 of its C is bonded to 2 W of the surface.", "bond_from_its_C_to_W_ang": 2.32}}, "orbital_levels_from_the_vacuum_eV": {"about": "An empty level within 1.2 eV of the vacuum is left out.", "r²SCAN+rVV10": {"free_adsorbate": {"highest_filled": -5.13}}}, "runs_below": "They are those on the slab with its adsorbate, and any that ran out of memory. The references' had like inputs, and are left out with their warnings. The first steps were stopped after six on purpose, which the DFT code can call a failure.", "run_times": ["relaxations with a learned potential, and not DFT, 2 runs (78 atoms): 2 to 27 s each on one shared H100.", "anneals by molecular dynamics, and relaxations with a learned potential, and not DFT (78 atoms): 40 s on one shared H100.", "search for poses with the learned potential PET-MAD-S 1.6.0 and D3 (78 atoms): 923 s on 16 vCPUs (AMD EPYC).", "r²SCAN+rVV10 first steps from several poses in the DFT code, 3 runs (78 atoms): 987 to 1,473 s each on 8 vCPUs (AMD EPYC, Intel Xeon).", "r²SCAN+rVV10 relaxation (78 atoms): 641 s on 8 vCPUs (AMD EPYC).", "run in the DFT code that needed more memory, 2 runs: 329 to 403 s each on 8 vCPUs (AMD EPYC).", "r²SCAN+rVV10 single point (78 atoms): 341 s on 16 vCPUs (AMD EPYC).", "r²SCAN+rVV10 single point (78 atoms): 314 s on 8 vCPUs (AMD EPYC).", "rev-vdW-DF2 relaxation (78 atoms): 287 s on 8 vCPUs (AMD EPYC).", "rev-vdW-DF2 single point (78 atoms): 101 s on 8 vCPUs (AMD EPYC).", "vdW-DF2 relaxation (78 atoms): 521 s on 8 vCPUs (AMD EPYC).", "vdW-DF2 single point (78 atoms): 60 s on 16 vCPUs (AMD EPYC)."]}